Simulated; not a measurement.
{"formula": "Rb2H2Te", "space_group": "C2/c", "property": "refractive index and optical absorption", "method": {"name": "r²SCAN+rVV10 by independent particles, moved to HSE06's gap, without excitons, local fields, phonons or spin–orbit coupling", "program": "dft", "known_error": "In our tests on 54 crystals with direct gaps over 1.2 eV, it missed the refractive index measured below the gap by 3% on average, while Abbe numbers were about a quarter too high, and absorption near the edge was often only half the measured."}, "notes": ["If p, d or f levels of Te form a band edge, spin–orbit coupling mixes them, which can brighten a weak or forbidden transition, though not one that parity forbids.", "The onsets share the error of HSE06's gap. In our tests on 150 semiconductors to which it gave 1 to 4 eV, HSE06 missed the measured gap by 0.3 eV on average, and was up to about 1 eV too narrow in ionic ones.", "Coordinates of k are in the reciprocal axes of the conventional cell.", "The remaining notes are on the crystal's structure and ground state.", "The gap in r²SCAN+rVV10 is typically 20 to 30% too narrow, by our tests.", "With spin–orbit coupling a gap in r²SCAN+rVV10 is usually too narrow, so it needn't be nearer the real one than the gap without."], "caution": "Some of these results are doubtful; see the notes after them.", "structure": {"cell": {"a": 10.52, "b": 5.945, "c": 10.32, "beta": 110.76}, "sites": [["Rb", "8f", 0.1274, 0.2319, 0.1278], ["H", "8f", 0.2236, 0.294, 0.4835], ["Te", "4e", 0, 0.7278, 0.25]], "relaxed_in": "r²SCAN+rVV10", "starting_structure": "a calculated one from the Alexandria database"}, "values": {"refractive_index_at_long_wavelengths": 1.88, "electronic_permittivity": 3.54, "refractive_index_at_589_nm": 1.98, "refractive_index_at_589_nm_by_polarisation": {"at 32° from c": 1.95, "along b": 1.99, "at 53° from a": 1.99}, "birefringence_at_long_wavelengths": 0.032, "birefringence_at_589_nm": 0.042, "abbe_number": 12, "onset_of_direct_absorption_at_1_per_μm_eV": 4.15, "onset_above_band_gap_eV": 0.17, "onset_of_direct_absorption_at_10_per_μm_eV": 4.22, "direct_absorption_at_589_nm_per_μm": 0, "efficiency_of_an_ideal_solar_cell_0.5_μm_thick_by_direct_absorption_percent": 0.0}, "ground_state": {"method": "r²SCAN+rVV10", "program": "dft", "energy_above_hull_meV_per_atom": 0, "magnetic_order": "none"}, "notes_on_the_results": {"notes": ["Every transition is moved up by 0.44 eV, which makes the least direct gap 4.10 eV, as in HSE06. The band gap in HSE06 is 3.98 eV, and without phonons nothing is absorbed between the two.", "The transition across r²SCAN+rVV10's least direct gap, at a point near k = (0.26, 0.19, 0.1), is weak: its Kane energy 2|p|²/m is 0.02 eV, as a mean over polarisations. The first transition at that point whose mean Kane energy is 1 eV or more lies 0.25 eV higher.", "The polarisations' onsets lie close together: their spread, from where one reaches 1 per μm to where all do, is 0.02 eV.", "Up to 11 eV, the mean ε₂, smoothed by 0.1 eV, has peaks of 7.1 at 4.5 eV, 7.4 at 5.1 eV, 4.3 at 7.8 eV and 0.95 at 9.7 eV.", "Spin–orbit coupling, which is left out, narrows the least direct gap by 0.20 eV, and may move the onsets by as much."]}, "run_times": {"this_property": ["HSE06 single point with band energies (10 atoms, 24 k-points, bands at 7 k-points): 8 s on 16 vCPUs (AMD EPYC).", "r²SCAN+rVV10 single point with independent-particle optics (10 atoms, 64 k-points, 90 bands, k·p interpolation between the k-points): 34 s on 4 vCPUs (AMD EPYC).", "r²SCAN+rVV10 single point with independent-particle optics (10 atoms, 64 k-points, 1 k-point for the optics, 26 empty bands): 20 s on 4 vCPUs (AMD EPYC).", "Together these used 5.7 vCPU-minutes."]}}